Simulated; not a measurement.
{"material": "amorphous SiO₂/largely crystalline HfO₂ with an oxide layer of 75% Mg and 25% Y", "family": "dipole layers between amorphous silica and largely crystalline hafnia", "design": {"dopant": "Mg", "codopant": "Y", "share": 25}, "added_cations_1e14_per_cm2": {"Mg": 5.44, "Y": 1.81}, "method": "Learned potentials made this structure. NEP89 quenched the two films, and PET-MAD relaxed them, and then, with every mass set to 25 u, melted the middle of the stack at 5000 K, held it at 3200 K for 4.5 ps, cooled it to 1400 K in 9 ps and then to 100 K, and relaxed it. r²SCAN at 500 eV (PAW, Γ point, dipole correction) then relaxed it for up to 12 steps, towards 0.12 eV/Å. Atoms tagged 0 stayed where the potentials put them, and those tagged 2 moved as one body. The undoped stacks' and crystalline oxides' values were calculated beforehand in the DFT code, with the same PAW files. A threshold shift is the vacuum step of a blank, which is the same stack with a layer of HfO₂, less this stack's.", "check_against_measurements": "This method missed its check: for six elements, differences between mean shifts were 0.32 V off, where 0.25 was allowed and predicting no change gives 0.44. That supports a large change's direction, and not its size. The other quantities are unchecked. Measured with Y alone, in other stacks: −0.14 V for 0.1 nm of its oxide, and −0.22 V for 0.7 nm (Zheng et al., IEEE Transactions on Electron Devices, 2022).", "limits": "There is no silicon channel, gate metal or fixed charge, and the layer was put at the interface by hand. The potentials have no explicit long-range electrostatics. PET-MAD's energies favour large dipoles more than r²SCAN's do, so it probably exaggerates differences between layers. The slab's free faces can set its gap. The melt's height is fixed by an assumed volume for each oxide, which the added thickness mostly repeats.", "note": "This is one small glass. Its step scatters from glass to glass by 0.6 to 1.2 V, depending on the layer, so only the mean of many is a prediction. A state's shares are as the DFT code divides it among the atoms, and another division would give other shares.", "zero_of_the_shifts": "The blank only adds HfO₂ to HfO₂, which should shift nothing, yet its vacuum step lies 0.26 ± 0.05 V from that of the stack with no layer, for an unknown cause. So the zero of these shifts is unsure by about that much, and those from the blank were mostly more negative than the measured ones.", "threshold_shift_of_all_cells_V": {"mean": -0.3, "standard_error": 0.068, "cells": 128, "mean_from_the_stack_with_no_layer": -0.035}, "r2SCAN": {"vacuum_step_hafnia_less_silica_eV": -1.9, "slab_gap_eV": 3.352, "highest_filled_state_shares": {"Si": 0.04, "O": 0.94, "Hf": 0.0, "Y": 0.0, "Mg": 0.02}, "lowest_empty_state_shares": {"Si": 0.0, "O": 0.39, "Hf": 0.61, "Y": 0.0, "Mg": 0.0}, "threshold_shift_V": 0.372, "largest_force_left_eV_per_angstrom": 0.116, "dopants": {"Mg": {"effective_coordination_number": 3.88, "oxygen_bond_angstrom": 1.985, "share_of_its_oxygens_on_Si": 0.75, "share_of_its_oxygens_on_Hf": 0.3}, "Y": {"effective_coordination_number": 6.01, "oxygen_bond_angstrom": 2.338, "share_of_its_oxygens_on_Si": 0.27, "share_of_its_oxygens_on_Hf": 0.73}}, "Si_O_Si_bridges": 42, "oxygens_on_one_Si": 12, "O_O_bonds": 0}, "structure_from_the_learned_potentials": {"cell_angstrom": [10.5, 10.5, 28.0], "elements": "Si O O O O O O O O O Si O Si O O Si Si Si O O O O Si O O O O O Si O O Si O O O Si Si O O O O O O O O Si O Si O O Si Si Si O Si Si Si Si O O Si O O Si O O O Si O O Si O O O Hf Hf Hf O O Hf Hf O O O O Hf O O O Hf O O Hf O O O Hf O O Hf Hf Hf O Hf O O O O Hf O Hf O O O Hf Hf O O O O Hf O Hf O Hf O O O O Hf O O O O O O O Hf O O O O Hf Hf Y O O O Mg O Mg O O O O Mg Mg O Y Mg Mg", "tags": "10111111100010110000100100100100111111000100100010111111100011001100011121121111111122221112121212122121122122222111212221212212122211211121122211111111111111111", "positions_angstrom": [[6.975, 4.919, 11.656], [1.604, 3.578, 8.449], [8.949, 1.57, 9.47], [0.495, 2.38, 10.674], [8.232, 3.969, 11.712], [8.36, 9.504, 9.404], [9.084, 8.42, 11.498], [6.111, 4.828, 10.246], [5.232, 9.913, 10.676], [5.848, 6.997, 8.812], [1.526, 3.075, 6.916], [8.261, 9.441, 5.185], [5.802, 0.284, 11.951], [1.726, 1.472, 6.851], [1.883, 6.529, 12.306], [0.734, 5.42, 12.158], [8.939, 3.014, 5.831], [4.393, 4.19, 6.858], [9.164, 0.213, 7.308], [5.529, 4.785, 5.8], [3.367, 0.924, 9.862], [5.599, 0.946, 6.013], [9.341, 0.075, 5.69], [9.887, 0.729, 12.353], [7.541, 5.536, 7.369], [2.897, 3.779, 6.252], [5.493, 5.926, 15.367], [0.413, 10.182, 5.428], [8.28, 0.438, 8.628], [3.439, 4.741, 13.267], [4.138, 5.215, 8.091], [7.196, 8.347, 5.817], [0.784, 4.912, 10.614], [9.842, 6.168, 12.653], [0.816, 10.32, 10.214], [0.615, 0.916, 11.371], [1.392, 9.149, 9.259], [4.652, 1.604, 12.13], [1.435, 9.415, 7.668], [3.192, 10.084, 5.78], [8.231, 4.339, 5.128], [5.954, 9.886, 13.252], [5.116, 2.912, 7.554], [6.744, 0.899, 8.343], [8.487, 6.862, 9.479], [7.1, 5.345, 5.81], [7.702, 2.66, 6.855], [7.386, 6.855, 8.313], [2.927, 8.848, 9.723], [7.171, 6.848, 5.129], [1.431, 3.546, 10.054], [4.951, 5.748, 9.481], [3.257, 1.713, 11.246], [7.335, 6.495, 11.998], [4.082, 9.991, 9.546], [9.219, 8.25, 9.877], [8.631, 7.244, 12.556], [1.708, 10.411, 6.412], [7.702, 8.119, 7.346], [9.097, 1.572, 5.039], [6.403, 4.826, 14.609], [6.01, 4.584, 12.964], [4.488, 10.1, 8.009], [6.295, 1.896, 7.152], [0.266, 8.005, 9.46], [2.084, 1.028, 12.208], [5.653, 8.899, 5.835], [4.717, 10.113, 6.4], [10.487, 3.394, 6.342], [2.879, 3.222, 10.809], [3.493, 6.135, 12.347], [3.924, 6.01, 10.715], [4.728, 6.014, 22.961], [1.188, 5.944, 19.291], [5.118, 6.057, 17.377], [6.167, 9.517, 21.434], [0.056, 2.499, 17.368], [3.828, 7.643, 17.215], [7.932, 5.085, 14.808], [7.488, 0.659, 18.763], [2.562, 7.695, 18.82], [3.71, 4.482, 16.9], [6.884, 2.498, 19.35], [6.372, 6.09, 19.199], [2.286, 6.016, 22.909], [0.917, 2.516, 21.429], [9.979, 9.516, 22.96], [5.052, 0.767, 21.143], [3.644, 9.647, 18.752], [4.913, 2.706, 16.705], [7.254, 0.896, 11.761], [10.301, 7.766, 21.146], [4.991, 9.408, 17.277], [5.053, 7.765, 21.147], [6.165, 4.181, 17.47], [10.302, 4.267, 21.145], [10.397, 9.515, 17.604], [2.286, 2.516, 22.902], [6.321, 9.511, 19.24], [8.833, 4.265, 22.538], [6.17, 2.516, 21.439], [7.603, 4.378, 18.837], [9.979, 6.016, 22.96], [7.743, 7.804, 18.722], [1.08, 7.738, 17.519], [5.052, 4.265, 21.146], [2.328, 0.764, 20.947], [3.456, 2.361, 15.188], [0.918, 6.017, 21.434], [2.287, 9.52, 22.907], [3.58, 4.264, 22.535], [7.538, 2.519, 22.916], [7.58, 4.262, 20.954], [3.711, 5.937, 19.03], [2.608, 4.278, 18.769], [10.384, 5.999, 17.588], [7.58, 0.771, 20.954], [1.131, 2.498, 19.25], [7.579, 7.766, 20.953], [4.728, 9.515, 22.958], [3.58, 0.764, 22.532], [1.403, 0.691, 17.29], [6.167, 6.015, 21.436], [5.921, 0.854, 17.291], [3.582, 7.764, 22.536], [7.537, 9.519, 22.907], [8.831, 9.5, 18.976], [2.33, 4.268, 20.948], [1.148, 9.573, 19.318], [8.832, 7.765, 22.536], [9.981, 2.514, 22.958], [10.301, 0.765, 21.142], [9.178, 1.024, 17.609], [9.156, 7.816, 17.101], [4.728, 2.513, 22.961], [1.219, 4.322, 17.316], [0.28, 9.58, 15.568], [2.511, 0.794, 18.942], [7.538, 6.017, 22.909], [6.356, 7.882, 17.206], [9.183, 3.943, 17.656], [2.33, 7.766, 20.952], [0.917, 9.516, 21.433], [8.833, 0.765, 22.537], [1.914, 0.573, 15.148], [8.865, 6.087, 18.958], [4.248, 7.33, 13.021], [0.111, 5.921, 15.534], [9.628, 4.743, 14.222], [5.893, 3.293, 15.022], [8.623, 2.193, 11.187], [3.979, 9.834, 15.582], [3.673, 2.395, 18.46], [0.746, 4.232, 13.256], [8.548, 8.198, 13.846], [8.38, 10.005, 12.727], [4.787, 8.671, 14.138], [0.651, 2.475, 15.472], [2.071, 4.261, 15.114], [9.887, 7.818, 15.22], [4.613, 3.161, 13.508]]}, "structure_after_r2SCAN": {"cell_angstrom": [10.5, 10.5, 28.0], "elements": "Si O O O O O O O O O Si O Si O O Si Si Si O O O O Si O O O O O Si O O Si O O O Si Si O O O O O O O O Si O Si O O Si Si Si O Si Si Si Si O O Si O O Si O O O Si O O Si O O O Hf Hf Hf O O Hf Hf O O O O Hf O O O Hf O O Hf O O O Hf O O Hf Hf Hf O Hf O O O O Hf O Hf O O O Hf Hf O O O O Hf O Hf O Hf O O O O Hf O O O O O O O Hf O O O O Hf Hf Y O O O Mg O Mg O O O O Mg Mg O Y Mg Mg", "tags": "10111111100010110000100100100100111111000100100010111111100011001100011121121111111122221112121212122121122122222111212221212212122211211121122211111111111111111", "positions_angstrom": [[7.0, 5.011, 11.536], [1.604, 3.578, 8.449], [8.989, 1.547, 9.471], [0.451, 2.498, 10.695], [8.286, 4.1, 11.64], [8.306, 9.5, 9.367], [9.047, 8.533, 11.46], [6.131, 4.831, 10.15], [5.226, 9.986, 10.663], [5.848, 6.997, 8.812], [1.526, 3.075, 6.916], [8.261, 9.441, 5.185], [5.811, 0.398, 11.892], [1.726, 1.472, 6.851], [1.866, 6.702, 12.168], [0.723, 5.591, 12.003], [8.939, 3.014, 5.831], [4.393, 4.19, 6.858], [9.164, 0.213, 7.308], [5.529, 4.785, 5.8], [3.357, 0.984, 9.819], [5.599, 0.946, 6.013], [9.341, 0.075, 5.69], [9.85, 0.793, 12.323], [7.541, 5.536, 7.369], [2.897, 3.779, 6.252], [5.521, 6.1, 15.129], [0.413, 10.182, 5.428], [8.28, 0.438, 8.628], [3.443, 4.943, 13.178], [4.138, 5.215, 8.091], [7.196, 8.347, 5.817], [0.801, 5.043, 10.477], [9.828, 6.307, 12.52], [0.801, 10.425, 10.15], [0.551, 0.995, 11.316], [1.382, 9.202, 9.263], [4.603, 1.646, 12.106], [1.435, 9.415, 7.668], [3.192, 10.084, 5.78], [8.231, 4.339, 5.128], [6.104, 9.969, 13.168], [5.116, 2.912, 7.554], [6.744, 0.899, 8.343], [8.504, 6.875, 9.463], [7.1, 5.345, 5.81], [7.702, 2.66, 6.855], [7.386, 6.855, 8.313], [2.907, 8.911, 9.761], [7.171, 6.848, 5.129], [1.418, 3.623, 10.041], [4.953, 5.758, 9.438], [3.222, 1.754, 11.205], [7.301, 6.596, 11.879], [4.068, 10.038, 9.541], [9.202, 8.286, 9.856], [8.577, 7.345, 12.484], [1.708, 10.411, 6.412], [7.702, 8.119, 7.346], [9.097, 1.572, 5.039], [6.417, 4.962, 14.414], [5.993, 4.688, 12.795], [4.488, 10.1, 8.009], [6.295, 1.896, 7.152], [0.262, 8.061, 9.495], [2.037, 1.08, 12.167], [5.653, 8.899, 5.835], [4.717, 10.113, 6.4], [10.487, 3.394, 6.342], [2.856, 3.278, 10.814], [3.476, 6.307, 12.234], [3.927, 6.059, 10.647], [4.751, 6.196, 22.673], [1.203, 6.134, 19.015], [5.129, 6.248, 17.127], [6.19, 9.699, 21.146], [0.056, 2.666, 17.094], [3.847, 7.834, 16.946], [7.949, 5.215, 14.603], [7.498, 0.846, 18.479], [2.576, 7.896, 18.531], [3.723, 4.671, 16.663], [6.896, 2.68, 19.069], [6.389, 6.286, 18.914], [2.309, 6.198, 22.622], [0.939, 2.698, 21.141], [10.002, 9.698, 22.672], [5.075, 0.949, 20.855], [3.649, 9.845, 18.482], [4.903, 2.873, 16.484], [7.217, 1.084, 11.675], [10.324, 7.948, 20.858], [5.005, 9.605, 17.024], [5.076, 7.947, 20.859], [6.167, 4.369, 17.22], [10.325, 4.449, 20.857], [10.407, 9.697, 17.319], [2.309, 2.699, 22.614], [6.34, 9.692, 18.96], [8.855, 4.447, 22.25], [6.192, 2.698, 21.151], [7.616, 4.558, 18.557], [10.002, 6.198, 22.672], [7.76, 7.988, 18.428], [1.107, 7.914, 17.224], [5.075, 4.447, 20.858], [2.351, 0.946, 20.659], [3.441, 2.526, 15.0], [0.94, 6.199, 21.146], [2.309, 9.702, 22.619], [3.603, 4.446, 22.247], [7.56, 2.701, 22.628], [7.603, 4.444, 20.666], [3.721, 6.138, 18.772], [2.636, 4.467, 18.508], [10.394, 6.157, 17.349], [7.603, 0.954, 20.666], [1.128, 2.656, 18.981], [7.602, 7.948, 20.665], [4.75, 9.697, 22.67], [3.603, 0.946, 22.244], [1.397, 0.881, 16.995], [6.189, 6.197, 21.148], [5.933, 1.04, 17.034], [3.604, 7.946, 22.248], [7.56, 9.702, 22.619], [8.844, 9.684, 18.685], [2.353, 4.45, 20.66], [1.155, 9.757, 19.026], [8.854, 7.948, 22.249], [10.003, 2.697, 22.67], [10.324, 0.948, 20.854], [9.171, 1.207, 17.328], [9.187, 7.972, 16.847], [4.75, 2.696, 22.673], [1.23, 4.473, 17.084], [0.285, 9.74, 15.292], [2.5, 0.982, 18.653], [7.56, 6.199, 22.621], [6.374, 8.084, 16.908], [9.194, 4.127, 17.396], [2.352, 7.948, 20.664], [0.94, 9.698, 21.145], [8.855, 0.948, 22.249], [1.901, 0.744, 14.822], [8.873, 6.268, 18.699], [4.214, 7.541, 12.846], [0.145, 6.042, 15.302], [9.634, 4.773, 14.039], [5.907, 3.436, 14.83], [8.614, 2.31, 11.117], [3.995, 10.028, 15.344], [3.684, 2.58, 18.237], [0.769, 4.375, 13.06], [8.471, 8.27, 13.785], [8.284, 10.115, 12.71], [4.881, 8.762, 14.018], [0.595, 2.67, 15.199], [2.059, 4.449, 14.912], [9.96, 7.939, 14.986], [4.578, 3.319, 13.348]]}, "run_times": ["melt and quench of 2 cells with the learned potential PET-MAD, 64 runs (161 atoms): 2,203 to 5,291 s each on 4 vCPUs (AMD EPYC, Intel Xeon).", "r²SCAN relaxation, 128 runs (161 atoms): 107 to 1,640 s each on 16 vCPUs (AMD EPYC, Intel Xeon).", "HSE06 single point, 4 runs (161 atoms): 355 to 599 s each on 16 vCPUs (AMD EPYC)."]}